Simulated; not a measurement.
{"formula": "MgCd2Se2S", "space_group": "Cmc2_1", "property": "point defect", "of": {"defect": "Se on S's site"}, "method": {"name": "r²SCAN+rVV10 supercell at one k-point, searched from several starting structures in PBEsol, corrected for its size, and set against HSE06's band edges", "program": "VASP 6.6.1, with our DFT code for the band edges and the permittivity, and pydefect 0.10.1 for the correction"}, "notes": ["Charges from +2 to −2 were calculated, in a supercell of 48 atoms whose images lie 10.0 Å apart. There, at one mean-value k-point, away from Γ, VASP relaxed 17 defect structures with PBEsol, and then, with r²SCAN+rVV10, the best at each charge that the defect held. A relaxation stops, often at its first step in the second functional, once it is predicted to gain under 4 meV more in the first or 8 meV in the second, and that gain is counted. One that runs out of steps may have up to 50 meV left. The size correction (after Kumagai and Oba) uses a static permittivity of 8.1 to 8.7 by axis.", "An electron that might trap itself beside it wasn't sought. Only the nearest neighbours are listed, so longer bonds may be left out. HSE06 often makes so wide a gap too narrow, by a few tenths of an eV or, in the widest, by over 2 eV, so levels may lie further from one edge or both than is given, and one just inside the true gap may be missed. The edges' error also passes into the formation energies of charged states, and of those with a shallow or localised carrier.", "The remaining notes are on the crystal's structure and ground state.", "The gap in r²SCAN+rVV10 is typically 20 to 30% too narrow, by our tests."], "caution": "Some of these results are doubtful; see the notes after them.", "values": {"host_band_gap_eV": 2.46, "stable_charges": [0], "transition_levels": [], "formation_energy_with_fermi_level_at_valence_band_top_eV": {"0": -0.22}, "formation_energy_with_fermi_level_in_mid_gap_eV": -0.22, "growth_for_these_energies": {"favours_the_defect": "most", "chemical_potentials_from_elements_at_0_K_eV": {"Se": -0.07, "S": -0.52}, "in_equilibrium_with": ["the phases into which the crystal would decompose, in its place", "solid MgS from the Materials Project", "solid MgSe from the Materials Project"]}, "opposite_growth": {"chemical_potentials_from_elements_at_0_K_eV": {"Se": 0.0, "S": -0.12}, "in_equilibrium_with": ["the phases into which the crystal would decompose, in its place", "solid CdSe from the Materials Project", "solid CdS from the Materials Project"], "adds_to_formation_energy_eV": 0.33}}, "structure": {"cell": {"a": 12.679, "b": 7.286, "c": 6.844}, "sites": [["Mg", "4a", 0, 0.153, 0], ["Cd", "8b", 0.1608, 0.3266, 0.4818], ["Se", "8b", 0.1607, 0.327, 0.869], ["S", "4a", 0, 0.1538, 0.3571]], "relaxed_in": "r²SCAN+rVV10", "starting_structure": "a calculated one from the Alexandria database"}, "ground_state": {"method": "r²SCAN+rVV10", "program": "our DFT code", "energy_above_hull_meV_per_atom": 42, "magnetic_order": "none"}, "notes_on_the_results": {"notes": ["Its formation energy is below zero at every Fermi level, so either the crystal takes up this defect in bulk, or a competing phase that would limit it isn't listed.", "Aligned by the mean electrostatic potential, HSE06's valence-band top lies 0.32 eV below r²SCAN+rVV10's, and its conduction-band bottom 0.19 eV above r²SCAN+rVV10's, whose gap is 1.95 eV with the supercell's settings. Unless it is said below, a deep level stays put while those edges move, so its depth changes by that edge's shift.", "The defect is neutral at every Fermi level, with no level in the gap.", "At a charge of 0, it has 2 Mg at 2.54 Å and 2 Cd at 2.63 Å, where S had 2 Mg at 2.44 Å and 2 Cd at 2.54 Å.", "These energies put the crystal 42 meV per atom above its competing phases of other formulas, so it is taken as level with them, which narrows the chemical potentials' range or fixes them.", "With the Fermi level at the valence-band top, the formation energy is 1.28 eV at a charge of +2. By these runs that charge is never stable, and in a larger cell the defect may not keep it."], "on_the_method": {"known_error": "This sort of defect wasn't checked systematically, but donors' levels deeper than 0.1 eV were 0.4 eV from measured ones on average, and anion vacancies' 0.6 eV; formation energies were 0.5 eV off for Schottky and Frenkel pairs, nearly all in halides, and a like calculation of neutral oxygen vacancies was 0.8 eV off."}}, "run_times": {"this_property": ["Our DFT code, r²SCAN single point, 2 runs (12 atoms): 14 s (36 k-points) and 30 s (120 k-points) on 4 vCPUs (AMD EPYC).", "Our DFT code, r²SCAN single point with band energies, 2 runs (12 atoms, 36 k-points): 13 s (bands at 4 k-points) and 38 s (bands at 55 k-points) on 4 vCPUs (AMD EPYC).", "Our DFT code, HSE06 single point with band energies (12 atoms, 36 k-points, bands at 1 k-point): 86 s on 16 vCPUs (AMD EPYC).", "Our DFT code, r²SCAN single point with band energies (12 atoms, 64 k-points, bands at 4 k-points): 12 s on 4 vCPUs (AMD EPYC 9R45).", "Our DFT code, r²SCAN DFPT Γ-point phonons, permittivity and Born charges with their ground state (12 atoms, 60 k-points, 5×5×5 k-mesh for the density and further k-points of its own for the field's response): 7.2 min on 4 vCPUs (Intel Xeon 6975P-C).", "pydefect, finite-size charge corrections, 17 runs: 2 to 4 s each on 4 vCPUs (AMD EPYC), summing to 48 s.", "Its runs, timed or not, include those on the perfect crystal, and any on an element, but not those behind its hull of competing phases."]}}